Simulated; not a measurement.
{"formula": "CuHg2GaS4", "space_group": "I-4", "property": "surface energy and band edges", "of": {"face": "(1 0 1)", "terminations": ["half a plane of S, with Hg at 0.63 Å, S at 1.48 Å and Ga at 1.89 Å beneath it as cut", "half a plane of S, with Hg at 0.63 Å, S at 1.47 Å and Cu at 1.89 Å beneath it as cut"]}, "method": {"name": "r²SCAN on a slab, with HSE06 for the band edges that are marked so", "program": "dft", "known_error": "We haven't tested such a face's values against measurement."}, "notes": ["Those differ slightly, which adds to the error of any difference between the runs, and can by itself fail a check.", "The surface stress is rough: in our test on one face of a metal, it went from 0.8 to 1.9 N/m with the mesh and the thickness.", "The cut leaves half of one plane on each side, and a face that ends in a whole plane can have very different values.", "The cut breaks 8.6 Hg–S (2.57 to 2.58 Å), 1.4 Cu–S (2.29 Å) and 1.4 Ga–S (2.30 Å) bonds per nm², for the two new faces together.", "The slab's two sides differ, so its energy and stress are their means, and any pair of numbers is in the order of the terminations.", "The slab is bare and stoichiometric. A learned potential (PET-OMat) chose its cut and starting positions, from which r²SCAN relaxed it, with its middle held. A reconstruction may have been missed.", "The values leave out spin–orbit coupling.", "The remaining notes are on the crystal's structure and ground state.", "r²SCAN puts Cu's and Ag's filled d levels too high, so such a compound's gap is typically 0.6 to 1.1 eV too narrow, and can close."], "caution": "Some of these results are doubtful; see the notes after them.", "values": {"mean_surface_energy_J_per_m2": 0.54, "ionisation_energy_eV": null, "electron_affinity_eV": null, "mean_tensile_surface_stress_averaged_over_directions_N_per_m": -0.1, "outer_atoms_move_out_from_slab_middle_A": [{"S": 0.23}, {"S": 0.24}]}, "structure": {"cell": {"a": 5.661, "c": 10.972}, "sites": [["Cu", "2a", 0, 0, 0], ["Hg", "2b", 0, 0, 0.5], ["Hg", "2c", 0, 0.5, 0.25], ["Ga", "2d", 0, 0.5, 0.75], ["S", "8g", 0.2075, 0.2506, 0.8758]], "relaxed_in": "r²SCAN", "starting_structure": "a calculated one from the Alexandria database", "slab": {"atoms": 64, "thickness_A": 20.1, "surface_cell": {"a": 6.79, "b": 10.5, "gamma": 101.4}}}, "ground_state": {"method": "r²SCAN", "program": "dft", "energy_above_hull_meV_per_atom": 17, "magnetic_order": "none"}, "notes_on_the_results": {"notes": ["Once relaxed, the slab seems to have an electric field inside, which tilts its levels from one face to the other. So its levels are unreliable, and aren't given as values.", "Relaxing moves Hg atoms by up to 1.3 Å, so the values are of a face that has rearranged, and may no longer end as it was cut.", "The slab has no gap, because its faces have states of their own or charge passes between them. Moments or a larger reconstruction could open a gap and lower the energy.", "Another cut of this face, which the learned potential puts about as low or lower, wasn't calculated to the end or failed a check."]}, "run_times": {"this_property": ["The learned potential PET-OMat, first guess at the structure, which DFT may not use (8 atoms): 16 s on 4 vCPUs (AMD EPYC).", "The learned potential PET-OMat, screening and relaxations of candidate slabs, 3 runs (at most 128 atoms): from 44 s (1 face) to 3.9 min (14 faces) on 16 vCPUs, summing to 5.8 min.", "r²SCAN single point, 22 runs: from 18 s (16 atoms, 105 k-points) to 5.3 min (64 atoms, 48 k-points, cell with vacuum) on 16 vCPUs (AMD EPYC), summing to 44 min.", "r²SCAN single point, 4 runs: from 19 s (8 atoms, 225 k-points) to 61 s (16 atoms, 105 k-points) on 4 vCPUs (AMD EPYC), summing to 2.7 min.", "r²SCAN relaxation in a fixed cell, 10 runs (cell with vacuum): from 54 s (48 atoms, 8 k-points, 5 steps) to 5.0 min (64 atoms, 24 k-points, 7 steps) on 16 vCPUs (AMD EPYC), summing to 22 min.", "r²SCAN single point with band energies, 2 runs (cell with vacuum): 3.5 min (80 atoms, 12 k-points, bands at 14 k-points) and 3.7 min (72 atoms, 10 k-points, bands at 22 k-points) on 16 vCPUs (AMD EPYC).", "r²SCAN single point with band energies (8 atoms, 5×5×5 k-mesh, bands at 1 k-point): 10 s on 4 vCPUs (AMD EPYC).", "HSE06 single point (8 atoms, 5×5×5 k-mesh): 17 s on 16 vCPUs (AMD EPYC).", "HSE06 single point, 4 runs: from 44 s (8 atoms, 5×5×5 k-mesh) to 55 min (48 atoms, 6 k-points, cell with vacuum) on 16 vCPUs (AMD EPYC), summing to 2.5 h.", "HSE06 single point with band energies (8 atoms, 5×5×5 k-mesh, bands at 3 k-points): 38 s on 16 vCPUs (AMD EPYC).", "Together these used 62 vCPU-hours.", "These runs were for 5 cuts of its faces together."]}}